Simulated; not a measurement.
{"formula": "Mg2GaSbN4", "space_group": "Pmn2_1", "property": "spontaneous polarisation and its reversal", "method": {"name": "r²SCAN, by the Berry phase along a path from a relaxed non-polar structure, at 0 K", "program": "The DFT code, with our own scripts for that structure, the path, the branch and the barrier", "known_error": "In our tests on 22 ferroelectric phases, the polarisation at 0 K was typically 28% from the one measured at finite temperature and usually too high, by half or more in all five with barriers under 5 meV per atom. At worst it was 6.6 times the measured one in SrBi₂Ta₂O₉ and 3.5 times in Sn₂P₂S₆, or 1.9 and 2.3 times other published values, which we took up only after seeing those misses. No measurement tests the barrier or the field."}, "notes": ["The polarisation is the change from the reference, a non-polar structure halfway to the reversed crystal, on the one branch that the Berry phase follows over 7 points of a path from there to the crystal, which are interpolated and not relaxed. It is the charge that this route carries, and one that moves other atoms, or turns whole molecules, can give another size or the opposite sign.", "The reference was relaxed with its symmetry held, and is given with its own axes, origin and order of sites.", "The shifts of the crystal's sites run from the reference to the crystal, and are measured from the mean of the N atoms.", "The reference is the top of the path. Another route could be easier.", "The ideal field comes from the path's steepest slope of the energy against the polarisation, with the whole crystal turning over at once. Real crystals switch at far lower fields, by moving the walls between domains, if they don't break down first.", "Of four far references that were found, DFT was given only the two that a learned potential, PET-OMat, chose after relaxing each itself. No value here is the potential's.", "The values leave out spin–orbit coupling.", "The remaining notes are on the crystal's structure and ground state.", "The gap in r²SCAN is typically 20 to 30% too narrow, by our tests."], "caution": "Some of these results are doubtful; see the notes after them.", "values": {"spontaneous_polarisation_μC_per_cm2": 119, "switching_barrier_upper_bound_meV_per_atom": 116, "polar_well_depth_upper_bound_meV_per_atom": 116, "ideal_switching_field_upper_bound_MV_per_cm": 31.0, "its_components_along_the_axes_μC_per_cm2": {"c": -119}, "quanta_between_branches_μC_per_cm2": {"c": 41.7}, "shifts_along_the_polarisation_Å": {"Mg": 0.62, "Ga": 0.65, "Sb": 0.65, "N1": -0.07, "N2": -0.03, "N3": 0.05}, "reference_band_gap_eV": 1.08, "reference_energy_above_the_crystal_meV_per_atom": 116, "reference_structure": {"space_group": "Pmmn", "origin_choice": 2, "cell": {"a": 4.452, "b": 6.867, "c": 6.289}, "sites": [["Mg", "4e", 0.25, 0.5038, 0.1648], ["Ga", "2a", 0.25, 0.25, 0.6671], ["Sb", "2b", 0.25, 0.75, 0.6609], ["N", "2a", 0.25, 0.25, 0.3554], ["N", "2b", 0.25, 0.75, 0.3484], ["N", "4e", 0.25, 0.5002, 0.8286]]}}, "structure": {"cell": {"a": 6.55, "b": 5.872, "c": 5.34}, "sites": [["Mg", "4b", 0.2497, 0.1658, 0], ["Ga", "2a", 0, 0.3377, 0.4949], ["Sb", "2a", 0, 0.6579, 0.9945], ["N", "2a", 0, 0.3436, 0.1298], ["N", "2a", 0, 0.6499, 0.6212], ["N", "4b", 0.2482, 0.1757, 0.6063]], "relaxed_in": "r²SCAN", "starting_structure": "a calculated one from the Alexandria database"}, "ground_state": {"method": "r²SCAN", "program": "dft", "energy_above_hull_meV_per_atom": 3, "magnetic_order": "none"}, "notes_on_the_results": {"notes": ["The path has a gap at every point that was calculated.", "The search went on to far references, which take a large shear, or a shift of over 1.2 Å for some atom or 0.56 Å as a root mean square. Their paths' values are printed only for comparison, since a real crystal may well not switch by so long a route.", "A far one, in space group P-1, lies 374 meV per atom above the crystal. Its unrelaxed path's barrier is 923 meV per atom, and it carries 131 μC/cm².", "A far one, in space group I4/mmm, lies 283 meV per atom above the crystal. It gives no polarisation, since it has no gap, or one under 0.15 eV, in r²SCAN (whose gaps are usually too narrow)."]}, "run_times": {"this_property": ["r²SCAN relaxation, 3 runs (16 atoms, 48 k-points): from 9 s (2 steps) to 29 s (10 steps) on 4 vCPUs (AMD EPYC), summing to 56 s.", "r²SCAN relaxation, 4 runs (16 atoms): from 9 s (120 k-points, 7 steps) to 18 s (48 k-points, 15 steps) on 16 vCPUs (AMD EPYC), summing to 47 s.", "r²SCAN single point, 2 runs (16 atoms): 12 s (192 k-points) and 25 s (512 k-points) on 4 vCPUs (AMD EPYC).", "r²SCAN single point (16 atoms, 200 k-points): 10 s on 16 vCPUs (AMD EPYC).", "r²SCAN single point with band energies, 4 runs (16 atoms): from 7 s (120 k-points, bands at 15 k-points) to 20 s (120 k-points, bands at 320 k-points) on 16 vCPUs (AMD EPYC), summing to 45 s.", "r²SCAN single point with band energies (16 atoms, 48 k-points, bands at 18 k-points): 7 s on 4 vCPUs (AMD EPYC).", "r²SCAN single point with Berry-phase polarisation, 8 runs (16 atoms): from 84 s to 2.2 min (both of those: 288 k-points) on 4 vCPUs (AMD EPYC), summing to 13 min.", "r²SCAN single point with Berry-phase polarisation, 10 runs (16 atoms, 294 k-points): 62 to 91 s each on 16 vCPUs (AMD EPYC), summing to 13 min.", "The learned potential PET-OMat, screening of polarisation-switching paths (16 atoms, 4 paths): 22 s on 4 vCPUs (AMD EPYC).", "Together these used 5.0 vCPU-hours."]}}